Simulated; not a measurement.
{"material": "V₂AlC on SiGe(001)", "family": "metallic compounds on silicon and germanium", "design": {"semiconductor": "SiGe", "face": "(001)", "contact": "V2AlC"}, "name": "V₂AlC on SiGe(001)", "semiconductor": "SiGe", "semiconductor_face": "(001)", "contact": "V2AlC", "contact_structure": "MAX phase", "contact_space_group": "P6_3/mmc", "spin": "none, so any magnetic order is left out", "terminating_element": null, "segregated_element": null, "method": "Periodic cells of alternating semiconductor and contact, each with two interfaces and its own orientation of the contact, which takes the strain. The learned potential PET-MAD chose each cell's endings and arrangement. Our DFT code then relaxed all but the semiconductor's middle in r²SCAN (PAW, 480 eV). A barrier joins r²SCAN's Fermi level to the bulk's HSE06 band edges through the electrostatic potential in that middle, with spin–orbit coupling in the valence edge. It and the interface energy are means of the cell's two interfaces. The interface energy is against the bulk semiconductor and the strained contact, whose strain energy is the learned potential's, at the chemical potentials given, which are in the middle of any range that is left free, and against the pure element for any added atoms. That with no reservoir has each cell at the potentials that favour it least, of those that the two crystals allow. A relaxation has settled once its forces are under 0.12 eV/Å and the next step promises under 0.03 eV, or once they are under 0.35 eV/Å and two steps have gained under 0.03 eV.", "check_against_measurements": {"summary": "This method failed its comparison with measurements on such contacts. Against published barriers of 12 compound contacts on Si and Ge, half of them sputtered nitrides and most with one reading, it was 0.30 eV off (root mean square). The difference between two contacts was 0.36 eV off, which is worse than the 0.26 eV of predicting none, and had the right sign in only 7 of 18 pairs that differ by 0.2 eV or more. Three of the nitrides, including the worst miss, had an amorphous layer at the interface, which the calculation lacks, but it fails without them too. SiGe and interface energies are unchecked. So these values are this method's, and aren't known to be a real contact's.", "properties": {}}, "notes": ["every interface is clean and at 0 K; the search lets the outer 3 to 4 Å of each crystal mix, which for a reactive metal can take up most or all of the contact, as that may be only 11 Å thick", "the search is short and can miss the lowest arrangement, and the barriers have no image lowering or band bending", "the k-mesh is shifted to leave out the zone's centre, so states at a band's very edge aren't sampled; a negative barrier means that the Fermi level lies in the band, and its size is rough", "VASP supplied the band edges' small steps from the k-mesh to the true extrema, and the spin–orbit shift", "SiGe is an ordered crystal, which stands for the alloy with equal parts"], "electron_barrier_eV": 0.63, "hole_barrier_eV": 0.41, "hse06_band_gap_eV": 1.03, "interface_energy_J_per_m2": 0.8, "interface_energy_with_no_reservoir_J_per_m2": 1.8, "values_are": "means over the cells", "cells_without_a_result": 0, "barrier_standard_error_eV": 0.1, "barrier_standard_error_is": "from the 0.14 eV by which such a contact's cells usually scatter", "chemical_potentials_against_the_elements_eV": {"Si": 0.01, "Ge": 0.01, "V": -0.41, "Al": -0.83, "C": -0.83}, "cells": [{"contact_face": "(0001)", "contact_strains_percent": [1.7, -2.1], "area_angstrom2": 107.6, "formula": "C60Al45Ge58Si57V122", "electron_barrier_eV": 0.62, "hole_barrier_eV": 0.42, "interface_energy_J_per_m2": 0.87, "rough_electron_barriers_at_the_semiconductors_upper_and_lower_faces_from_the_field_in_its_middle_eV": [0.55, 0.68], "depth_of_the_deepest_atom_whose_bonding_differs_from_the_bulks_angstrom": 4.0, "k_mesh": [4, 2, 1], "largest_force_eV_per_angstrom": 0.093, "relaxation_settled": true, "thickest_mixed_layer_angstrom": 0.6, "contact_atoms": 227, "contact_atoms_over_3.6_angstrom_from_the_semiconductors": 168, "structure_from_the_learned_potential": {"lattice_angstrom": [[3.921, 7.841, 0.0], [-11.762, 3.921, 0.0], [2.075, -4.379, 46.464]], "species": ["V", "V", "V", "V", "V", "V", "V", "V", "V", "V", "V", "V", "V", "V", "V", "C", "C", "C", "C", "C", "C", "C", "C", "C", "C", "C", "C", "C", "C", "C", "V", "V", "V", "V", "V", "V", "V", "V", "V", "V", "V", "V", "V", "V", "V", "Si", "Ge", "Ge", "Ge", "Ge", "Si", "Si", "Si", "Si", "Si", "V", "Si", "Si", "Ge", "Ge", "Ge", "Ge", "Ge", "Ge", "Ge", "Si", "Si", "Si", "Si", "Si", "Si", "Si", "Ge", "Ge", "Ge", "Ge", "Ge", "Ge", "Ge", "Si", "Si", "Si", "Si", "Si", "Si", "Si", "Ge", "Ge", "Ge", "Ge", "Ge", "Ge", "Ge", "Si", "Si", "Si", "Si", "Si", "Si", "Si", "Ge", "Ge", "Ge", "Ge", "Ge", "Ge", "Ge", "Si", "Si", "Si", "Si", "Si", "Si", "Si", "Ge", "Ge", "Ge", "Ge", "Ge", "Ge", "Ge", "Si", "Si", "Si", "Si", "Si", "Si", "Si", "Ge", "Ge", "Ge", "Ge", "Ge", "Ge", "Ge", "Si", "Si", "Si", "Si", "Si", "Si", "Si", "Ge", "Ge", "Ge", "Ge", "Ge", "Ge", "Ge", "V", "Si", "Si", "Si", "Ge", "Si", "Si", "Ge", "Ge", "Ge", "Ge", "Si", "Si", "V", "V", "V", "V", "V", "V", "V", "V", "V", "V", "V", "V", "V", "V", "V", "C", "C", "C", "C", "C", "C", "C", "C", "C", "C", "C", "C", "C", "C", "C", "V", "V", "V", "V", "V", "V", "V", "V", "V", "V", "V", "V", "V", "V", "V", "Al", "Al", "Al", "Al", "Al", "Al", "Al", "Al", "Al", "Al", "Al", "Al", "Al", "Al", "Al", "V", "V", "V", "V", "V", "V", "V", "V", "V", "V", "V", "V", "V", "V", "V", "C", "C", "C", "C", "C", "C", "C", "C", "C", "C", "C", "C", "C", "C", "C", "V", "V", "V", "V", "V", "V", "V", "V", "V", "V", "V", "V", "V", "V", "V", "Al", "Al", "Al", "Al", "Al", "Al", "Al", "Al", "Al", "Al", "Al", "Al", "Al", "Al", "Al", "V", "V", "V", "V", "V", "V", "V", "V", "V", "V", "V", "V", "V", "V", "V", "C", "C", "C", "C", "C", "C", "C", "C", "C", "C", "C", "C", "C", "C", "C", "V", "V", "V", "V", "V", "V", "V", "V", "V", "V", "V", "V", "V", "V", "V", "Al", "Al", "Al", "Al", "Al", "Al", "Al", "Al", "Al", "Al", "Al", "Al", "Al", "Al", "Al"], "cartesian_positions_angstrom": [[2.611, 6.903, -13.886], [-6.232, 11.094, -13.853], [-2.877, 1.423, -13.857], [-1.813, 8.98, -13.846], [0.012, 1.702, -13.849], [-0.267, 6.627, -13.839], [-4.445, 3.789, -13.828], [-7.299, 3.55, -13.816], [-1.543, 4.025, -13.824], [-3.131, 6.372, -13.825], [1.322, 4.258, -13.82], [-8.849, 5.88, -13.805], [-4.725, 8.717, -13.789], [-7.54, 8.427, -13.793], [-6.012, 6.129, -13.779], [-7.633, 10.128, -12.794], [1.235, 5.945, -12.748], [-2.951, 3.066, -12.732], [-5.815, 2.828, -12.724], [-4.766, 10.405, -12.711], [-1.398, 0.718, -12.752], [-10.262, 4.917, -12.726], [-0.343, 8.295, -12.708], [-3.21, 8.017, -12.712], [-1.634, 5.68, -12.688], [-4.521, 5.428, -12.661], [-0.073, 3.319, -12.669], [-8.951, 7.497, -12.636], [-7.369, 5.172, -12.612], [-6.09, 7.794, -12.581], [0.09, 0.011, -11.714], [2.738, 5.287, -11.678], [-3.232, 9.686, -11.671], [-3.029, 4.693, -11.591], [-8.78, 4.225, -11.59], [1.107, 7.605, -11.612], [-4.348, 2.141, -11.589], [-0.131, 4.996, -11.558], [-4.572, 7.061, -11.555], [-1.739, 7.318, -11.561], [1.404, 2.592, -11.546], [-1.502, 2.34, -11.555], [-5.856, 4.453, -11.495], [-6.18, 9.537, -11.479], [-7.441, 6.787, -11.475], [-2.978, 1.306, -9.65], [-1.483, 4.096, -9.608], [-7.942, 2.951, -9.626], [-8.106, 10.457, -9.62], [-0.155, 1.436, -9.613], [-3.271, 6.194, -9.554], [-0.213, 6.713, -9.583], [-1.806, 9.588, -9.511], [1.588, 5.199, -9.497], [-5.688, 6.058, -9.413], [-4.0, 3.721, -9.168], [-9.515, 5.698, -9.24], [-6.012, 9.633, -8.881], [-1.968, 7.738, -7.876], [-6.104, 3.921, -7.932], [-9.774, 7.621, -7.674], [-9.802, 3.88, -7.574], [-5.898, 7.675, -7.569], [-1.966, 0.732, -7.476], [-1.943, 3.244, -7.329], [-0.012, 0.029, -6.228], [0.075, 3.883, -6.222], [-7.827, 3.934, -6.23], [-7.87, 7.83, -6.243], [-0.069, 7.867, -6.267], [-4.011, 3.912, -6.334], [-3.882, 7.826, -6.267], [0.0, 1.96, -4.852], [0.0, 5.881, -4.852], [-7.841, 5.881, -4.852], [-7.841, 9.802, -4.852], [-3.921, 1.96, -4.852], [-3.921, 5.881, -4.852], [-3.921, 9.802, -4.852], [-5.881, 9.802, -3.465], [-9.802, 5.881, -3.465], [-5.881, 1.96, -3.465], [-5.881, 5.881, -3.465], [1.96, 5.881, -3.465], [-1.96, 1.96, -3.465], [-1.96, 5.881, -3.465], [-9.802, 3.921, -2.079], [1.96, 3.921, -2.079], [-5.881, 3.921, -2.079], [-5.881, 7.841, -2.079], [1.96, 7.841, -2.079], [-1.96, 3.921, -2.079], [-1.96, 7.841, -2.079], [-3.921, 7.841, -0.693], [-7.841, 3.921, -0.693], [0.0, 7.841, -0.693], [-3.921, 3.921, -0.693], [-7.841, 7.841, -0.693], [0.0, 0.0, -0.693], [0.0, 3.921, -0.693], [-3.921, 9.802, 0.693], [-7.841, 5.881, 0.693], [-3.921, 1.96, 0.693], [-3.921, 5.881, 0.693], [-7.841, 9.802, 0.693], [0.0, 1.96, 0.693], [0.0, 5.881, 0.693], [-1.96, 5.881, 2.079], [-5.881, 1.96, 2.079], [1.96, 5.881, 2.079], [-1.96, 1.96, 2.079], [-5.881, 5.881, 2.079], [-5.881, 9.802, 2.079], [-9.802, 5.881, 2.079], [-1.96, 7.841, 3.465], [-5.881, 3.921, 3.465], [1.96, 7.841, 3.465], [-1.96, 3.921, 3.465], [-5.881, 7.841, 3.465], [-9.802, 3.921, 3.465], [1.96, 3.921, 3.465], [0.0, 3.921, 4.852], [0.0, 7.841, 4.852], [-7.841, 7.841, 4.852], [0.0, 0.0, 4.852], [-3.921, 3.921, 4.852], [-3.921, 7.841, 4.852], [-7.841, 3.921, 4.852], [-0.038, 5.901, 6.174], [-3.878, 1.951, 6.276], [-7.729, 9.789, 6.244], [0.006, 1.957, 6.286], [-3.958, 5.864, 6.223], [-3.998, 9.795, 6.279], [-7.852, 5.898, 6.258], [1.981, 5.848, 7.414], [-1.983, 9.75, 7.562], [-1.99, 5.895, 7.562], [-5.899, 5.876, 7.656], [-1.929, 1.953, 7.742], [-9.783, 5.99, 7.708], [-5.887, 9.787, 7.867], [-6.184, 3.836, 8.857], [2.164, 7.666, 8.854], [-2.385, 7.83, 8.885], [-1.569, 4.017, 8.929], [2.027, 4.123, 8.999], [-5.986, 7.502, 9.42], [-9.895, 4.342, 9.442], [-5.919, 9.819, 10.367], [0.251, 4.322, 10.641], [-7.874, 3.55, 10.67], [-7.975, 11.107, 10.666], [-3.759, 1.859, 10.758], [-8.141, 8.53, 10.758], [-3.99, 8.255, 10.765], [-7.652, 6.073, 10.788], [0.966, 6.884, 10.812], [0.056, 1.784, 10.824], [-2.761, 4.401, 10.92], [-5.204, 3.957, 10.974], [-1.381, 7.693, 10.984], [-9.844, 4.546, 12.689], [-5.648, 7.442, 12.74], [-4.361, 10.001, 12.746], [-1.213, 5.339, 12.768], [-7.235, 9.786, 12.761], [-6.932, 4.739, 12.797], [1.68, 5.575, 12.813], [-0.935, 0.378, 12.816], [-5.386, 2.378, 12.846], [-2.525, 2.688, 12.871], [-8.507, 7.172, 12.863], [-4.092, 5.059, 12.879], [0.371, 3.013, 12.875], [0.098, 7.978, 12.914], [-2.81, 7.694, 12.909], [-5.831, 10.742, 13.866], [-8.454, 5.474, 13.897], [-7.127, 8.114, 13.911], [-5.587, 5.766, 13.919], [3.057, 6.553, 13.924], [0.461, 1.312, 13.934], [-1.126, 3.691, 13.945], [-6.885, 3.115, 13.943], [0.19, 6.277, 13.949], [-4.007, 3.395, 13.963], [-2.691, 6.019, 13.961], [-4.305, 8.375, 13.972], [1.763, 3.941, 13.969], [-2.418, 1.059, 14.002], [-1.402, 8.621, 14.044], [-8.383, 3.838, 15.027], [-5.777, 9.084, 15.036], [-7.297, 11.422, 15.04], [-7.057, 6.443, 15.043], [-9.917, 6.174, 15.058], [-4.214, 6.708, 15.075], [-5.504, 4.101, 15.078], [-8.606, 8.822, 15.072], [0.267, 4.638, 15.082], [1.59, 7.23, 15.082], [-2.602, 4.37, 15.089], [-1.023, 2.02, 15.083], [-1.299, 6.947, 15.098], [-2.91, 9.34, 15.096], [-3.919, 1.762, 15.124], [-4.394, 10.029, 17.24], [-7.002, 4.794, 17.233], [-9.862, 4.531, 17.235], [-0.964, 0.352, 17.243], [-5.694, 7.414, 17.234], [-8.552, 7.146, 17.237], [0.341, 2.967, 17.247], [-2.534, 2.71, 17.257], [-5.431, 2.448, 17.256], [-7.248, 9.769, 17.242], [1.644, 5.579, 17.248], [-1.238, 5.313, 17.257], [-4.122, 5.055, 17.247], [0.074, 7.924, 17.257], [-2.816, 7.664, 17.25], [-2.884, 9.327, 19.419], [-5.497, 4.102, 19.42], [-8.369, 3.838, 19.421], [-7.319, 11.418, 19.422], [-4.19, 6.714, 19.42], [-7.062, 6.451, 19.419], [-9.932, 6.189, 19.42], [-1.044, 2.007, 19.422], [-3.924, 1.748, 19.42], [-5.756, 9.066, 19.421], [-8.625, 8.803, 19.42], [0.262, 4.621, 19.423], [-2.619, 4.361, 19.424], [1.569, 7.235, 19.421], [-1.312, 6.974, 19.422], [-6.883, 3.143, 20.55], [-5.576, 5.757, 20.551], [-8.449, 5.496, 20.551], [0.439, 1.314, 20.552], [-4.27, 8.37, 20.551], [-7.143, 8.109, 20.551], [1.746, 3.927, 20.55], [-1.13, 3.666, 20.55], [-4.008, 3.405, 20.55], [-5.836, 10.723, 20.552], [3.053, 6.54, 20.551], [0.177, 6.28, 20.549], [-2.701, 6.019, 20.55], [-2.437, 1.052, 20.549], [-1.394, 8.633, 20.548], [-4.349, 10.026, 21.68], [-6.963, 4.799, 21.68], [-9.836, 4.538, 21.681], [-0.949, 0.355, 21.68], [-5.656, 7.412, 21.68], [-8.53, 7.151, 21.68], [0.358, 2.969, 21.68], [-2.518, 2.708, 21.679], [-5.394, 2.446, 21.678], [-7.223, 9.764, 21.681], [1.665, 5.583, 21.679], [-1.211, 5.322, 21.679], [-4.088, 5.06, 21.679], [0.095, 7.935, 21.678], [-2.781, 7.674, 21.679], [-2.852, 9.331, 23.852], [-5.466, 4.104, 23.852], [-8.34, 3.842, 23.853], [-7.295, 11.422, 23.853], [-4.159, 6.718, 23.853], [-7.034, 6.456, 23.853], [-9.909, 6.195, 23.853], [-1.022, 2.013, 23.852], [-3.897, 1.751, 23.851], [-5.727, 9.069, 23.853], [-8.602, 8.808, 23.853], [0.284, 4.627, 23.852], [-2.591, 4.366, 23.852], [1.591, 7.24, 23.852], [-1.284, 6.979, 23.852], [-4.348, 10.021, 26.027], [-6.961, 4.795, 26.028], [-9.837, 4.532, 26.027], [-0.951, 0.351, 26.026], [-5.655, 7.407, 26.03], [-8.53, 7.146, 26.029], [0.356, 2.965, 26.028], [-2.518, 2.704, 26.026], [-5.393, 2.442, 26.026], [-7.224, 9.759, 26.028], [1.662, 5.578, 26.028], [-1.212, 5.317, 26.028], [-4.086, 5.056, 26.028], [0.095, 7.93, 26.026], [-2.779, 7.669, 26.028], [-6.879, 3.138, 27.153], [-5.572, 5.752, 27.158], [-8.448, 5.49, 27.156], [0.437, 1.309, 27.154], [-4.265, 8.366, 27.156], [-7.141, 8.104, 27.158], [1.744, 3.922, 27.157], [-1.13, 3.661, 27.155], [-4.004, 3.4, 27.154], [-5.834, 10.718, 27.154], [3.051, 6.537, 27.155], [0.177, 6.275, 27.155], [-2.696, 6.013, 27.156], [-2.437, 1.048, 27.152], [-1.39, 8.627, 27.153], [-2.872, 9.325, 28.283], [-5.487, 4.093, 28.286], [-8.363, 3.833, 28.286], [-7.32, 11.416, 28.284], [-4.179, 6.709, 28.287], [-7.058, 6.446, 28.288], [-9.936, 6.185, 28.284], [-1.05, 2.005, 28.286], [-3.92, 1.745, 28.285], [-5.75, 9.064, 28.285], [-8.629, 8.803, 28.284], [0.256, 4.62, 28.288], [-2.614, 4.356, 28.288], [1.566, 7.236, 28.286], [-1.306, 6.972, 28.287], [-4.366, 10.016, 30.458], [-6.986, 4.771, 30.457], [-9.862, 4.519, 30.459], [-0.974, 0.346, 30.458], [-5.68, 7.41, 30.446], [-8.573, 7.141, 30.444], [0.32, 2.953, 30.453], [-2.555, 2.697, 30.472], [-5.413, 2.434, 30.465], [-7.252, 9.761, 30.452], [1.627, 5.581, 30.451], [-1.252, 5.314, 30.467], [-4.115, 5.041, 30.46], [0.067, 7.94, 30.463], [-2.798, 7.677, 30.454]]}, "structure_relaxed_in_r2scan": {"lattice_angstrom": [[3.921, 7.841, 0.0], [-11.762, 3.921, 0.0], [1.972, -4.359, 46.42]], "species": ["V", "V", "V", "V", "V", "V", "V", "V", "V", "V", "V", "V", "V", "V", "V", "C", "C", "C", "C", "C", "C", "C", "C", "C", "C", "C", "C", "C", "C", "C", "V", "V", "V", "V", "V", "V", "V", "V", "V", "V", "V", "V", "V", "V", "V", "Si", "Ge", "Ge", "Ge", "Ge", "Si", "Si", "Si", "Si", "Si", "V", "Si", "Si", "Ge", "Ge", "Ge", "Ge", "Ge", "Ge", "Ge", "Si", "Si", "Si", "Si", "Si", "Si", "Si", "Ge", "Ge", "Ge", "Ge", "Ge", "Ge", "Ge", "Si", "Si", "Si", "Si", "Si", "Si", "Si", "Ge", "Ge", "Ge", "Ge", "Ge", "Ge", "Ge", "Si", "Si", "Si", "Si", "Si", "Si", "Si", "Ge", "Ge", "Ge", "Ge", "Ge", "Ge", "Ge", "Si", "Si", "Si", "Si", "Si", "Si", "Si", "Ge", "Ge", "Ge", "Ge", "Ge", "Ge", "Ge", "Si", "Si", "Si", "Si", "Si", "Si", "Si", "Ge", "Ge", "Ge", "Ge", "Ge", "Ge", "Ge", "Si", "Si", "Si", "Si", "Si", "Si", "Si", "Ge", "Ge", "Ge", "Ge", "Ge", "Ge", "Ge", "V", "Si", "Si", "Si", "Ge", "Si", "Si", "Ge", "Ge", "Ge", "Ge", "Si", "Si", "V", "V", "V", "V", "V", "V", "V", "V", "V", "V", "V", "V", "V", "V", "V", "C", "C", "C", "C", "C", "C", "C", "C", "C", "C", "C", "C", "C", "C", "C", "V", "V", "V", "V", "V", "V", "V", "V", "V", "V", "V", "V", "V", "V", "V", "Al", "Al", "Al", "Al", "Al", "Al", "Al", "Al", "Al", "Al", "Al", "Al", "Al", "Al", "Al", "V", "V", "V", "V", "V", "V", "V", "V", "V", "V", "V", "V", "V", "V", "V", "C", "C", "C", "C", "C", "C", "C", "C", "C", "C", "C", "C", "C", "C", "C", "V", "V", "V", "V", "V", "V", "V", "V", "V", "V", "V", "V", "V", "V", "V", "Al", "Al", "Al", "Al", "Al", "Al", "Al", "Al", "Al", "Al", "Al", "Al", "Al", "Al", "Al", "V", "V", "V", "V", "V", "V", "V", "V", "V", "V", "V", "V", "V", "V", "V", "C", "C", "C", "C", "C", "C", "C", "C", "C", "C", "C", "C", "C", "C", "C", "V", "V", "V", "V", "V", "V", "V", "V", "V", "V", "V", "V", "V", "V", "V", "Al", "Al", "Al", "Al", "Al", "Al", "Al", "Al", "Al", "Al", "Al", "Al", "Al", "Al", "Al"], "cartesian_positions_angstrom": [[2.726, 6.892, -13.953], [-6.137, 11.095, -13.886], [-2.794, 1.421, -13.9], [-1.726, 8.986, -13.88], [0.119, 1.697, -13.892], [-0.186, 6.615, -13.881], [-4.346, 3.776, -13.856], [-7.209, 3.55, -13.867], [-1.452, 4.02, -13.843], [-3.033, 6.379, -13.856], [1.411, 4.237, -13.853], [-8.771, 5.87, -13.845], [-4.627, 8.724, -13.835], [-7.451, 8.434, -13.848], [-5.914, 6.134, -13.828], [-7.528, 10.117, -12.835], [1.33, 5.928, -12.822], [-2.861, 3.061, -12.75], [-5.717, 2.831, -12.766], [-4.672, 10.409, -12.752], [-1.287, 0.713, -12.842], [-10.163, 4.902, -12.744], [-0.251, 8.292, -12.768], [-3.116, 8.02, -12.75], [-1.533, 5.682, -12.723], [-4.419, 5.432, -12.712], [0.024, 3.309, -12.693], [-8.849, 7.481, -12.688], [-7.273, 5.178, -12.674], [-5.985, 7.795, -12.64], [0.17, -0.005, -11.762], [2.833, 5.267, -11.746], [-3.142, 9.689, -11.726], [-2.924, 4.698, -11.616], [-8.644, 4.236, -11.607], [1.229, 7.6, -11.746], [-4.272, 2.132, -11.576], [-0.032, 4.997, -11.569], [-4.466, 7.072, -11.599], [-1.631, 7.321, -11.58], [1.524, 2.593, -11.562], [-1.399, 2.312, -11.631], [-5.732, 4.456, -11.541], [-6.072, 9.515, -11.53], [-7.314, 6.788, -11.541], [-2.832, 1.166, -9.742], [-1.463, 3.965, -9.657], [-8.054, 2.751, -9.708], [-8.05, 10.333, -9.73], [-0.096, 1.374, -9.645], [-3.134, 6.298, -9.598], [0.043, 6.755, -9.687], [-1.848, 9.574, -9.505], [1.63, 4.94, -9.622], [-5.606, 6.079, -9.505], [-4.178, 3.851, -9.528], [-9.422, 5.595, -9.3], [-6.057, 9.621, -8.75], [-2.04, 7.762, -7.837], [-5.901, 3.882, -7.777], [-9.745, 7.527, -7.689], [-9.807, 3.902, -7.551], [-5.897, 7.601, -7.57], [-2.009, 0.841, -7.464], [-1.881, 3.363, -7.327], [-0.042, 0.048, -6.235], [0.123, 3.888, -6.199], [-7.803, 3.932, -6.249], [-7.855, 7.814, -6.244], [-0.073, 7.848, -6.307], [-3.952, 3.915, -6.258], [-3.909, 7.839, -6.25], [0.0, 1.96, -4.852], [0.0, 5.881, -4.852], [-7.841, 5.881, -4.852], [-7.841, 9.802, -4.852], [-3.921, 1.96, -4.852], [-3.921, 5.881, -4.852], [-3.921, 9.802, -4.852], [-5.881, 9.802, -3.465], [-9.802, 5.881, -3.465], [-5.881, 1.96, -3.465], [-5.881, 5.881, -3.465], [1.96, 5.881, -3.465], [-1.96, 1.96, -3.465], [-1.96, 5.881, -3.465], [-9.802, 3.921, -2.079], [1.96, 3.921, -2.079], [-5.881, 3.921, -2.079], [-5.881, 7.841, -2.079], [1.96, 7.841, -2.079], [-1.96, 3.921, -2.079], [-1.96, 7.841, -2.079], [-3.921, 7.841, -0.693], [-7.841, 3.921, -0.693], [0.0, 7.841, -0.693], [-3.921, 3.921, -0.693], [-7.841, 7.841, -0.693], [0.0, 0.0, -0.693], [0.0, 3.921, -0.693], [-3.921, 9.802, 0.693], [-7.841, 5.881, 0.693], [-3.921, 1.96, 0.693], [-3.921, 5.881, 0.693], [-7.841, 9.802, 0.693], [0.0, 1.96, 0.693], [0.0, 5.881, 0.693], [-1.96, 5.881, 2.079], [-5.881, 1.96, 2.079], [1.96, 5.881, 2.079], [-1.96, 1.96, 2.079], [-5.881, 5.881, 2.079], [-5.881, 9.802, 2.079], [-9.802, 5.881, 2.079], [-1.96, 7.841, 3.465], [-5.881, 3.921, 3.465], [1.96, 7.841, 3.465], [-1.96, 3.921, 3.465], [-5.881, 7.841, 3.465], [-9.802, 3.921, 3.465], [1.96, 3.921, 3.465], [0.0, 3.921, 4.852], [0.0, 7.841, 4.852], [-7.841, 7.841, 4.852], [0.0, 0.0, 4.852], [-3.921, 3.921, 4.852], [-3.921, 7.841, 4.852], [-7.841, 3.921, 4.852], [-0.04, 5.9, 6.167], [-3.881, 1.952, 6.258], [-7.749, 9.79, 6.25], [0.016, 1.961, 6.265], [-3.942, 5.862, 6.206], [-3.982, 9.792, 6.3], [-7.837, 5.9, 6.24], [1.955, 5.85, 7.429], [-1.948, 9.761, 7.592], [-1.986, 5.879, 7.549], [-5.877, 5.867, 7.625], [-1.931, 1.97, 7.694], [-9.768, 5.995, 7.669], [-5.903, 9.808, 7.862], [-6.204, 3.86, 8.875], [2.188, 7.702, 8.82], [-2.312, 7.812, 8.902], [-1.592, 3.993, 8.927], [1.971, 4.106, 9.009], [-5.976, 7.563, 9.346], [-9.901, 4.255, 9.326], [-5.92, 9.804, 10.419], [0.215, 4.334, 10.68], [-7.923, 3.646, 10.676], [-7.977, 11.13, 10.655], [-3.856, 1.867, 10.851], [-8.266, 8.581, 10.802], [-3.945, 8.208, 10.803], [-7.471, 6.186, 10.846], [1.113, 7.03, 10.856], [0.282, 1.781, 10.856], [-2.74, 4.408, 10.95], [-5.283, 4.04, 11.01], [-1.426, 7.322, 11.012], [-9.85, 4.564, 12.785], [-5.643, 7.424, 12.802], [-4.384, 10.016, 12.72], [-1.238, 5.332, 12.794], [-7.224, 9.822, 12.79], [-6.953, 4.756, 12.809], [1.687, 5.566, 12.803], [-0.925, 0.378, 12.813], [-5.41, 2.426, 12.9], [-2.52, 2.712, 12.918], [-8.5, 7.196, 12.881], [-4.113, 5.071, 12.911], [0.35, 3.027, 12.907], [0.067, 7.972, 12.892], [-2.805, 7.704, 12.926], [-5.845, 10.746, 13.905], [-8.465, 5.494, 13.929], [-7.14, 8.139, 13.934], [-5.604, 5.771, 13.966], [3.047, 6.562, 13.946], [0.449, 1.332, 13.974], [-1.139, 3.696, 13.997], [-6.907, 3.135, 13.964], [0.18, 6.285, 13.944], [-4.022, 3.409, 13.996], [-2.709, 6.028, 13.989], [-4.316, 8.385, 13.981], [1.75, 3.944, 13.986], [-2.438, 1.057, 13.984], [-1.412, 8.638, 14.044], [-8.396, 3.844, 15.052], [-5.788, 9.102, 15.05], [-7.326, 11.437, 15.072], [-7.082, 6.457, 15.07], [-9.934, 6.204, 15.088], [-4.217, 6.723, 15.101], [-5.521, 4.111, 15.11], [-8.627, 8.834, 15.079], [0.253, 4.657, 15.094], [1.57, 7.245, 15.08], [-2.624, 4.381, 15.117], [-1.051, 2.018, 15.104], [-1.307, 6.965, 15.105], [-2.928, 9.342, 15.098], [-3.939, 1.757, 15.13], [-4.418, 10.032, 17.249], [-7.029, 4.802, 17.243], [-9.889, 4.542, 17.245], [-0.995, 0.355, 17.251], [-5.719, 7.425, 17.242], [-8.578, 7.16, 17.249], [0.312, 2.974, 17.252], [-2.565, 2.71, 17.264], [-5.46, 2.445, 17.259], [-7.274, 9.778, 17.25], [1.62, 5.589, 17.25], [-1.261, 5.321, 17.265], [-4.15, 5.063, 17.261], [0.05, 7.933, 17.258], [-2.836, 7.672, 17.254], [-2.896, 9.339, 19.411], [-5.51, 4.113, 19.414], [-8.382, 3.85, 19.412], [-7.333, 11.431, 19.413], [-4.203, 6.726, 19.412], [-7.074, 6.464, 19.41], [-9.946, 6.204, 19.411], [-1.059, 2.02, 19.412], [-3.938, 1.758, 19.413], [-5.769, 9.079, 19.412], [-8.64, 8.818, 19.412], [0.248, 4.634, 19.412], [-2.632, 4.374, 19.415], [1.554, 7.249, 19.413], [-1.324, 6.987, 19.413], [-6.89, 3.154, 20.537], [-5.582, 5.769, 20.537], [-8.455, 5.507, 20.536], [0.433, 1.326, 20.536], [-4.276, 8.382, 20.537], [-7.149, 8.121, 20.536], [1.74, 3.939, 20.536], [-1.136, 3.678, 20.536], [-4.014, 3.416, 20.536], [-5.842, 10.735, 20.537], [3.046, 6.554, 20.537], [0.17, 6.292, 20.536], [-2.708, 6.031, 20.536], [-2.444, 1.064, 20.536], [-1.401, 8.644, 20.536], [-4.35, 10.039, 21.661], [-6.964, 4.812, 21.66], [-9.837, 4.551, 21.661], [-0.951, 0.369, 21.661], [-5.657, 7.425, 21.661], [-8.53, 7.164, 21.661], [0.357, 2.982, 21.66], [-2.52, 2.721, 21.66], [-5.396, 2.459, 21.661], [-7.224, 9.778, 21.661], [1.663, 5.596, 21.66], [-1.213, 5.335, 21.659], [-4.089, 5.073, 21.661], [0.093, 7.948, 21.66], [-2.783, 7.686, 21.66], [-2.84, 9.348, 23.82], [-5.454, 4.122, 23.821], [-8.328, 3.86, 23.822], [-7.283, 11.439, 23.821], [-4.148, 6.735, 23.821], [-7.023, 6.474, 23.822], [-9.897, 6.213, 23.821], [-1.01, 2.031, 23.82], [-3.885, 1.769, 23.82], [-5.716, 9.086, 23.822], [-8.591, 8.825, 23.822], [0.296, 4.645, 23.82], [-2.579, 4.384, 23.821], [1.603, 7.257, 23.82], [-1.272, 6.996, 23.82], [-4.348, 10.037, 25.979], [-6.962, 4.812, 25.983], [-9.838, 4.55, 25.981], [-0.951, 0.368, 25.98], [-5.655, 7.423, 25.984], [-8.531, 7.162, 25.984], [0.356, 2.982, 25.981], [-2.518, 2.72, 25.98], [-5.393, 2.458, 25.979], [-7.225, 9.776, 25.982], [1.663, 5.594, 25.982], [-1.211, 5.334, 25.982], [-4.086, 5.073, 25.982], [0.096, 7.947, 25.98], [-2.779, 7.684, 25.981], [-6.885, 3.154, 27.103], [-5.579, 5.767, 27.109], [-8.455, 5.506, 27.108], [0.43, 1.324, 27.104], [-4.271, 8.38, 27.105], [-7.149, 8.119, 27.108], [1.737, 3.937, 27.108], [-1.137, 3.676, 27.105], [-4.01, 3.415, 27.103], [-5.842, 10.734, 27.102], [3.044, 6.553, 27.105], [0.172, 6.291, 27.106], [-2.702, 6.028, 27.107], [-2.443, 1.064, 27.102], [-1.395, 8.642, 27.104], [-2.887, 9.339, 28.225], [-5.501, 4.107, 28.228], [-8.38, 3.846, 28.227], [-7.334, 11.43, 28.228], [-4.193, 6.723, 28.23], [-7.072, 6.461, 28.235], [-9.952, 6.198, 28.23], [-1.064, 2.019, 28.228], [-3.934, 1.76, 28.229], [-5.764, 9.079, 28.226], [-8.643, 8.817, 28.23], [0.242, 4.633, 28.231], [-2.628, 4.37, 28.231], [1.552, 7.251, 28.229], [-1.319, 6.987, 28.232], [-4.384, 10.025, 30.385], [-7.009, 4.772, 30.383], [-9.885, 4.523, 30.392], [-0.995, 0.357, 30.398], [-5.69, 7.424, 30.375], [-8.601, 7.153, 30.376], [0.294, 2.964, 30.386], [-2.576, 2.71, 30.403], [-5.435, 2.44, 30.394], [-7.273, 9.773, 30.385], [1.597, 5.599, 30.381], [-1.277, 5.328, 30.398], [-4.144, 5.052, 30.39], [0.05, 7.953, 30.397], [-2.819, 7.689, 30.385]]}}, {"contact_face": "(0001)", "contact_strains_percent": [6.9, -0.2], "area_angstrom2": 92.2, "formula": "C36Al24Ge49Si52V73", "electron_barrier_eV": 0.64, "hole_barrier_eV": 0.4, "interface_energy_J_per_m2": 0.72, "depth_of_the_deepest_atom_whose_bonding_differs_from_the_bulks_angstrom": 4.2, "k_mesh": [4, 4, 1], "largest_force_eV_per_angstrom": 0.042, "relaxation_settled": true, "thickest_mixed_layer_angstrom": 0.6, "contact_atoms": 133, "contact_atoms_over_3.6_angstrom_from_the_semiconductors": 85, "structure_from_the_learned_potential": {"lattice_angstrom": [[3.921, 7.841, 0.0], [-7.841, 7.841, 0.0], [-3.039, -1.196, 39.551]], "species": ["V", "V", "V", "V", "V", "V", "V", "V", "V", "V", "V", "V", "C", "C", "C", "C", "C", "C", "C", "C", "C", "C", "C", "C", "V", "V", "V", "V", "V", "V", "V", "V", "V", "V", "V", "V", "Si", "Si", "Si", "Ge", "Ge", "Ge", "Ge", "Ge", "Ge", "Si", "V", "Si", "Si", "Si", "Si", "Si", "Si", "Ge", "Ge", "Ge", "Ge", "Ge", "Ge", "Si", "Si", "Si", "Si", "Si", "Si", "Ge", "Ge", "Ge", "Ge", "Ge", "Ge", "Si", "Si", "Si", "Si", "Si", "Si", "Ge", "Ge", "Ge", "Ge", "Ge", "Ge", "Si", "Si", "Si", "Si", "Si", "Si", "Ge", "Ge", "Ge", "Ge", "Ge", "Ge", "Si", "Si", "Si", "Si", "Si", "Si", "Ge", "Ge", "Ge", "Ge", "Ge", "Ge", "Si", "Si", "Si", "Si", "Si", "Si", "Ge", "Ge", "Ge", "Ge", "Ge", "Ge", "Si", "Si", "Si", "Si", "Si", "Si", "Ge", "Ge", "Ge", "Ge", "Ge", "Ge", "Si", "Si", "Si", "Ge", "Si", "Si", "Si", "V", "V", "V", "V", "V", "V", "V", "V", "V", "V", "V", "V", "C", "C", "C", "C", "C", "C", "C", "C", "C", "C", "C", "C", "V", "V", "V", "V", "V", "V", "V", "V", "V", "V", "V", "V", "Al", "Al", "Al", "Al", "Al", "Al", "Al", "Al", "Al", "Al", "Al", "Al", "V", "V", "V", "V", "V", "V", "V", "V", "V", "V", "V", "V", "C", "C", "C", "C", "C", "C", "C", "C", "C", "C", "C", "C", "V", "V", "V", "V", "V", "V", "V", "V", "V", "V", "V", "V", "Al", "Al", "Al", "Al", "Al", "Al", "Al", "Al", "Al", "Al", "Al", "Al"], "cartesian_positions_angstrom": [[-1.222, 8.423, -14.907], [1.718, 8.408, -14.912], [-2.524, 5.768, -14.896], [-4.497, 13.604, -14.898], [-7.102, 8.426, -14.896], [-4.175, 8.427, -14.891], [0.082, 11.022, -14.893], [-5.464, 5.768, -14.884], [0.427, 5.767, -14.896], [-0.882, 3.183, -14.888], [-2.865, 11.021, -14.865], [-5.786, 11.012, -14.85], [-2.65, 7.516, -13.845], [3.205, 7.511, -13.849], [0.31, 7.518, -13.842], [-5.59, 7.541, -13.819], [-3.942, 4.884, -13.806], [-2.312, 2.334, -13.82], [-1.016, 4.907, -13.814], [-2.955, 12.737, -13.794], [-1.353, 10.167, -13.797], [1.934, 4.902, -13.792], [0.635, 2.311, -13.784], [-4.296, 10.149, -13.768], [-3.125, 14.515, -12.822], [-4.076, 6.639, -12.786], [-1.104, 6.68, -12.791], [-0.802, 1.398, -12.757], [0.191, 9.275, -12.756], [-2.772, 9.222, -12.742], [-2.437, 4.042, -12.7], [0.494, 4.062, -12.695], [1.796, 6.635, -12.714], [-1.414, 11.872, -12.674], [-4.377, 11.91, -12.667], [-5.711, 9.242, -12.648], [-1.1, 8.359, -10.911], [-7.454, 8.171, -10.896], [1.589, 8.41, -10.888], [-4.082, 8.132, -10.778], [-0.259, 5.642, -10.607], [-3.456, 10.683, -10.621], [-0.331, 2.867, -10.591], [0.068, 10.771, -10.56], [-3.738, 13.496, -10.536], [-3.978, 5.62, -10.45], [2.002, 4.004, -10.298], [-5.865, 9.396, -9.598], [1.893, 6.4, -9.543], [-1.812, 9.832, -9.063], [-2.084, 5.822, -9.008], [-2.026, 2.163, -9.015], [-1.896, 13.562, -8.964], [1.971, 3.948, -7.824], [-5.879, 7.804, -7.696], [-2.001, 7.838, -7.651], [1.962, 7.935, -7.645], [-1.933, 11.695, -7.519], [-1.96, 3.992, -7.496], [0.01, 0.003, -6.271], [0.086, 3.923, -6.277], [-0.017, 7.84, -6.267], [-3.917, 3.923, -6.169], [-3.946, 7.852, -6.258], [-3.981, 11.747, -6.282], [0.0, 1.96, -4.852], [0.0, 5.881, -4.852], [0.0, 9.802, -4.852], [-3.921, 5.881, -4.852], [-3.921, 9.802, -4.852], [-3.921, 13.722, -4.852], [-1.96, 13.722, -3.465], [-5.881, 9.802, -3.465], [1.96, 5.881, -3.465], [1.96, 9.802, -3.465], [-1.96, 5.881, -3.465], [-1.96, 9.802, -3.465], [-5.881, 7.841, -2.079], [1.96, 3.921, -2.079], [1.96, 7.841, -2.079], [-1.96, 3.921, -2.079], [-1.96, 7.841, -2.079], [-1.96, 11.762, -2.079], [-3.921, 3.921, -0.693], [-3.921, 7.841, -0.693], [-3.921, 11.762, -0.693], [0.0, 0.0, -0.693], [0.0, 3.921, -0.693], [0.0, 7.841, -0.693], [-3.921, 5.881, 0.693], [-3.921, 9.802, 0.693], [-3.921, 13.722, 0.693], [0.0, 1.96, 0.693], [0.0, 5.881, 0.693], [0.0, 9.802, 0.693], [1.96, 9.802, 2.079], [-1.96, 5.881, 2.079], [-1.96, 9.802, 2.079], [-5.881, 5.881, 2.079], [-5.881, 9.802, 2.079], [1.96, 5.881, 2.079], [-1.96, 3.921, 3.465], [-1.96, 7.841, 3.465], [-1.96, 11.762, 3.465], [-5.881, 7.841, 3.465], [1.96, 3.921, 3.465], [1.96, 7.841, 3.465], [0.0, 0.0, 4.852], [0.0, 3.921, 4.852], [0.0, 7.841, 4.852], [-3.921, 3.921, 4.852], [-3.921, 7.841, 4.852], [-3.921, 11.762, 4.852], [0.075, 2.015, 6.321], [-0.057, 5.843, 6.158], [-0.03, 9.812, 6.259], [-3.977, 5.867, 6.281], [-3.955, 9.805, 6.283], [-3.794, 13.718, 6.255], [-1.956, 5.209, 7.454], [1.951, 5.851, 7.42], [-1.992, 2.751, 7.544], [-1.989, 9.559, 7.708], [-5.856, 5.929, 7.89], [-5.807, 9.931, 7.946], [1.721, 8.076, 8.218], [-5.86, 7.9, 9.369], [0.378, 2.888, 9.713], [-2.855, 8.136, 9.594], [-1.469, 10.727, 9.723], [-1.294, 5.62, 9.723], [-4.178, 5.185, 9.756], [-3.111, 12.886, 9.783], [-4.465, 10.784, 9.796], [1.734, 5.438, 9.757], [-2.631, 2.95, 9.839], [-0.022, 8.183, 9.847], [3.357, 8.278, 9.903], [-4.278, 7.172, 11.613], [-3.262, 15.008, 11.695], [0.285, 4.601, 11.696], [-5.89, 9.866, 11.762], [-1.338, 7.24, 11.702], [-2.98, 9.822, 11.713], [-2.652, 4.596, 11.726], [1.639, 7.236, 11.697], [-4.594, 12.429, 11.728], [-0.988, 2.005, 11.747], [-0.006, 9.809, 11.738], [-1.656, 12.405, 11.759], [-4.387, 8.921, 12.773], [0.534, 1.099, 12.81], [-2.767, 6.347, 12.785], [1.81, 3.732, 12.82], [-5.675, 6.323, 12.795], [0.194, 6.352, 12.786], [3.141, 6.339, 12.8], [-1.119, 3.742, 12.83], [-1.454, 8.953, 12.818], [1.511, 8.952, 12.831], [-3.083, 11.544, 12.843], [-0.132, 11.555, 12.845], [-5.793, 8.054, 13.86], [-2.887, 8.065, 13.861], [1.704, 5.467, 13.867], [-1.232, 5.482, 13.87], [0.397, 2.852, 13.892], [-4.504, 10.671, 13.89], [3.034, 8.067, 13.877], [-4.17, 5.472, 13.881], [-3.191, 13.301, 13.882], [0.076, 8.07, 13.879], [-2.533, 2.851, 13.9], [-1.559, 10.671, 13.903], [-2.664, 4.587, 16.037], [-1.029, 1.96, 16.042], [-3.314, 15.028, 16.035], [-1.688, 12.421, 16.038], [-0.051, 9.8, 16.042], [1.584, 7.189, 16.034], [-4.633, 12.42, 16.035], [-2.997, 9.792, 16.039], [-1.365, 7.194, 16.033], [0.27, 4.588, 16.034], [-5.933, 9.794, 16.039], [-4.302, 7.191, 16.035], [-2.535, 2.842, 18.191], [3.019, 8.066, 18.191], [-3.19, 13.295, 18.192], [-1.556, 10.682, 18.192], [0.078, 8.067, 18.191], [1.711, 5.455, 18.191], [-4.497, 10.682, 18.19], [-2.863, 8.067, 18.193], [-1.229, 5.456, 18.192], [0.406, 2.842, 18.19], [-5.803, 8.066, 18.193], [-4.17, 5.454, 18.192], [-0.13, 11.56, 19.272], [1.504, 8.946, 19.271], [3.137, 6.332, 19.274], [-3.071, 11.56, 19.272], [-1.437, 8.946, 19.272], [0.197, 6.332, 19.274], [1.831, 3.719, 19.272], [-4.378, 8.946, 19.273], [-2.744, 6.332, 19.274], [-1.109, 3.719, 19.272], [0.524, 1.105, 19.272], [-5.686, 6.331, 19.274], [-2.623, 4.594, 20.353], [-0.988, 1.981, 20.35], [-3.277, 15.05, 20.355], [-1.643, 12.435, 20.354], [-0.007, 9.823, 20.351], [1.625, 7.209, 20.354], [-4.584, 12.436, 20.354], [-2.95, 9.823, 20.352], [-1.316, 7.209, 20.352], [0.319, 4.594, 20.354], [-5.89, 9.823, 20.352], [-4.258, 7.208, 20.354], [-2.484, 2.857, 22.506], [3.055, 8.104, 22.509], [-3.152, 13.321, 22.506], [-1.511, 10.702, 22.503], [0.118, 8.1, 22.501], [1.754, 5.476, 22.507], [-4.463, 10.706, 22.509], [-2.826, 8.098, 22.499], [-1.188, 5.474, 22.502], [0.444, 2.855, 22.509], [-5.769, 8.103, 22.507], [-4.127, 5.476, 22.504]]}, "structure_relaxed_in_r2scan": {"lattice_angstrom": [[3.921, 7.841, 0.0], [-7.841, 7.841, 0.0], [-3.049, -1.211, 39.452]], "species": ["V", "V", "V", "V", "V", "V", "V", "V", "V", "V", "V", "V", "C", "C", "C", "C", "C", "C", "C", "C", "C", "C", "C", "C", "V", "V", "V", "V", "V", "V", "V", "V", "V", "V", "V", "V", "Si", "Si", "Si", "Ge", "Ge", "Ge", "Ge", "Ge", "Ge", "Si", "V", "Si", "Si", "Si", "Si", "Si", "Si", "Ge", "Ge", "Ge", "Ge", "Ge", "Ge", "Si", "Si", "Si", "Si", "Si", "Si", "Ge", "Ge", "Ge", "Ge", "Ge", "Ge", "Si", "Si", "Si", "Si", "Si", "Si", "Ge", "Ge", "Ge", "Ge", "Ge", "Ge", "Si", "Si", "Si", "Si", "Si", "Si", "Ge", "Ge", "Ge", "Ge", "Ge", "Ge", "Si", "Si", "Si", "Si", "Si", "Si", "Ge", "Ge", "Ge", "Ge", "Ge", "Ge", "Si", "Si", "Si", "Si", "Si", "Si", "Ge", "Ge", "Ge", "Ge", "Ge", "Ge", "Si", "Si", "Si", "Si", "Si", "Si", "Ge", "Ge", "Ge", "Ge", "Ge", "Ge", "Si", "Si", "Si", "Ge", "Si", "Si", "Si", "V", "V", "V", "V", "V", "V", "V", "V", "V", "V", "V", "V", "C", "C", "C", "C", "C", "C", "C", "C", "C", "C", "C", "C", "V", "V", "V", "V", "V", "V", "V", "V", "V", "V", "V", "V", "Al", "Al", "Al", "Al", "Al", "Al", "Al", "Al", "Al", "Al", "Al", "Al", "V", "V", "V", "V", "V", "V", "V", "V", "V", "V", "V", "V", "C", "C", "C", "C", "C", "C", "C", "C", "C", "C", "C", "C", "V", "V", "V", "V", "V", "V", "V", "V", "V", "V", "V", "V", "Al", "Al", "Al", "Al", "Al", "Al", "Al", "Al", "Al", "Al", "Al", "Al"], "cartesian_positions_angstrom": [[-1.204, 8.438, -14.895], [1.733, 8.433, -14.906], [-2.518, 5.793, -14.887], [-4.475, 13.617, -14.9], [-7.08, 8.44, -14.886], [-4.158, 8.441, -14.874], [0.094, 11.053, -14.88], [-5.448, 5.793, -14.878], [0.438, 5.774, -14.906], [-0.868, 3.206, -14.868], [-2.864, 11.04, -14.852], [-5.78, 11.032, -14.83], [-2.632, 7.532, -13.827], [3.225, 7.53, -13.845], [0.325, 7.534, -13.843], [-5.581, 7.556, -13.804], [-3.934, 4.902, -13.794], [-2.305, 2.356, -13.798], [-1.003, 4.922, -13.805], [-2.946, 12.747, -13.799], [-1.34, 10.191, -13.781], [1.942, 4.912, -13.789], [0.636, 2.321, -13.759], [-4.284, 10.164, -13.741], [-3.119, 14.508, -12.817], [-4.069, 6.658, -12.782], [-1.088, 6.675, -12.796], [-0.811, 1.41, -12.741], [0.195, 9.299, -12.756], [-2.752, 9.229, -12.723], [-2.419, 4.088, -12.672], [0.519, 4.08, -12.656], [1.8, 6.639, -12.757], [-1.44, 11.916, -12.67], [-4.39, 11.958, -12.636], [-5.707, 9.258, -12.633], [-1.071, 8.395, -10.901], [-7.474, 8.167, -10.897], [1.538, 8.409, -10.88], [-4.094, 8.147, -10.789], [-0.268, 5.636, -10.626], [-3.415, 10.701, -10.64], [-0.409, 2.891, -10.594], [0.065, 10.874, -10.655], [-3.752, 13.521, -10.529], [-3.968, 5.605, -10.473], [1.981, 3.968, -10.34], [-5.896, 9.412, -9.576], [1.905, 6.375, -9.489], [-1.816, 9.829, -9.039], [-2.076, 5.804, -9.006], [-2.085, 2.131, -9.011], [-1.89, 13.57, -8.966], [1.974, 3.943, -7.832], [-5.89, 7.804, -7.686], [-2.015, 7.834, -7.65], [1.963, 7.923, -7.604], [-1.9, 11.704, -7.521], [-1.988, 3.973, -7.502], [0.01, -0.005, -6.248], [0.064, 3.921, -6.282], [-0.03, 7.84, -6.257], [-3.912, 3.927, -6.148], [-3.949, 7.842, -6.246], [-3.956, 11.748, -6.288], [0.0, 1.96, -4.852], [0.0, 5.881, -4.852], [0.0, 9.802, -4.852], [-3.921, 5.881, -4.852], [-3.921, 9.802, -4.852], [-3.921, 13.722, -4.852], [-1.96, 13.722, -3.465], [-5.881, 9.802, -3.465], [1.96, 5.881, -3.465], [1.96, 9.802, -3.465], [-1.96, 5.881, -3.465], [-1.96, 9.802, -3.465], [-5.881, 7.841, -2.079], [1.96, 3.921, -2.079], [1.96, 7.841, -2.079], [-1.96, 3.921, -2.079], [-1.96, 7.841, -2.079], [-1.96, 11.762, -2.079], [-3.921, 3.921, -0.693], [-3.921, 7.841, -0.693], [-3.921, 11.762, -0.693], [0.0, 0.0, -0.693], [0.0, 3.921, -0.693], [0.0, 7.841, -0.693], [-3.921, 5.881, 0.693], [-3.921, 9.802, 0.693], [-3.921, 13.722, 0.693], [0.0, 1.96, 0.693], [0.0, 5.881, 0.693], [0.0, 9.802, 0.693], [1.96, 9.802, 2.079], [-1.96, 5.881, 2.079], [-1.96, 9.802, 2.079], [-5.881, 5.881, 2.079], [-5.881, 9.802, 2.079], [1.96, 5.881, 2.079], [-1.96, 3.921, 3.465], [-1.96, 7.841, 3.465], [-1.96, 11.762, 3.465], [-5.881, 7.841, 3.465], [1.96, 3.921, 3.465], [1.96, 7.841, 3.465], [0.0, 0.0, 4.852], [0.0, 3.921, 4.852], [0.0, 7.841, 4.852], [-3.921, 3.921, 4.852], [-3.921, 7.841, 4.852], [-3.921, 11.762, 4.852], [0.065, 2.01, 6.329], [-0.062, 5.843, 6.167], [-0.035, 9.814, 6.275], [-3.995, 5.874, 6.278], [-3.99, 9.809, 6.302], [-3.813, 13.718, 6.255], [-1.971, 5.232, 7.463], [1.941, 5.825, 7.434], [-2.0, 2.796, 7.542], [-2.009, 9.645, 7.718], [-5.872, 5.915, 7.864], [-5.856, 9.867, 7.937], [1.714, 8.069, 8.17], [-5.906, 7.84, 9.389], [0.427, 2.858, 9.764], [-2.851, 8.233, 9.656], [-1.415, 10.756, 9.764], [-1.368, 5.586, 9.759], [-4.189, 5.254, 9.769], [-3.109, 12.832, 9.782], [-4.499, 10.7, 9.804], [1.771, 5.459, 9.775], [-2.434, 2.856, 9.899], [0.093, 8.149, 9.903], [3.305, 8.274, 9.917], [-4.27, 7.162, 11.596], [-3.265, 15.042, 11.7], [0.293, 4.617, 11.69], [-5.875, 9.875, 11.78], [-1.329, 7.26, 11.688], [-2.975, 9.846, 11.724], [-2.63, 4.587, 11.738], [1.653, 7.247, 11.731], [-4.587, 12.423, 11.711], [-0.973, 1.999, 11.772], [0.019, 9.82, 11.73], [-1.641, 12.412, 11.755], [-4.377, 8.923, 12.766], [0.542, 1.096, 12.824], [-2.753, 6.345, 12.776], [1.816, 3.739, 12.819], [-5.667, 6.323, 12.779], [0.195, 6.355, 12.784], [3.153, 6.331, 12.795], [-1.105, 3.741, 12.834], [-1.446, 8.96, 12.806], [1.518, 8.952, 12.845], [-3.078, 11.55, 12.839], [-0.119, 11.552, 12.84], [-5.781, 8.042, 13.86], [-2.886, 8.065, 13.852], [1.711, 5.461, 13.868], [-1.237, 5.487, 13.868], [0.405, 2.853, 13.904], [-4.503, 10.677, 13.896], [3.04, 8.06, 13.896], [-4.172, 5.476, 13.876], [-3.182, 13.294, 13.882], [0.07, 8.074, 13.884], [-2.533, 2.849, 13.913], [-1.55, 10.675, 13.904], [-2.697, 4.579, 16.018], [-1.055, 1.946, 16.024], [-3.335, 15.004, 16.018], [-1.714, 12.407, 16.02], [-0.077, 9.785, 16.023], [1.551, 7.172, 16.018], [-4.661, 12.402, 16.016], [-3.022, 9.775, 16.018], [-1.399, 7.184, 16.013], [0.241, 4.575, 16.013], [-5.961, 9.772, 16.018], [-4.327, 7.176, 16.015], [-2.532, 2.842, 18.14], [3.024, 8.066, 18.141], [-3.189, 13.296, 18.145], [-1.554, 10.681, 18.142], [0.079, 8.067, 18.145], [1.714, 5.455, 18.146], [-4.494, 10.68, 18.141], [-2.862, 8.067, 18.149], [-1.227, 5.459, 18.147], [0.408, 2.843, 18.139], [-5.8, 8.065, 18.147], [-4.169, 5.456, 18.146], [-0.13, 11.562, 19.228], [1.506, 8.947, 19.226], [3.138, 6.333, 19.231], [-3.07, 11.561, 19.23], [-1.437, 8.949, 19.231], [0.198, 6.334, 19.233], [1.832, 3.719, 19.229], [-4.378, 8.948, 19.232], [-2.744, 6.333, 19.236], [-1.109, 3.722, 19.228], [0.525, 1.106, 19.228], [-5.686, 6.333, 19.234], [-2.626, 4.597, 20.317], [-0.99, 1.987, 20.31], [-3.282, 15.055, 20.319], [-1.646, 12.441, 20.317], [-0.011, 9.828, 20.312], [1.624, 7.214, 20.315], [-4.587, 12.44, 20.317], [-2.954, 9.829, 20.316], [-1.319, 7.215, 20.318], [0.317, 4.598, 20.318], [-5.894, 9.827, 20.314], [-4.263, 7.214, 20.32], [-2.447, 2.866, 22.442], [3.087, 8.121, 22.448], [-3.116, 13.336, 22.442], [-1.476, 10.717, 22.441], [0.153, 8.118, 22.437], [1.792, 5.49, 22.444], [-4.434, 10.721, 22.445], [-2.796, 8.12, 22.434], [-1.151, 5.488, 22.434], [0.472, 2.867, 22.442], [-5.74, 8.116, 22.444], [-4.095, 5.488, 22.442]]}}], "notes_on_the_results": {"notes": ["the search could add or remove atoms at the chemical potentials given, as if from a reservoir, and the interface energy includes what that gained; had the two crystals been their only source, with pure elements left over, the same cells would give 1.80 J/m², or less if those elements reacted in turn"]}, "run_times": ["structure search with the learned potential PET-MAD, 3 runs (234 to 342 atoms): 1,341 to 2,070 s each on 16 vCPUs (AMD EPYC, Intel Xeon).", "r²SCAN relaxation in our DFT code (342 atoms): 841 s on 60 vCPUs (AMD EPYC).", "r²SCAN single point in our DFT code (342 atoms): 777 s on 60 vCPUs (AMD EPYC).", "r²SCAN relaxation in our DFT code (234 atoms): 483 s on 16 vCPUs (AMD EPYC).", "r²SCAN single point in our DFT code (234 atoms): 291 s on 60 vCPUs (Intel Xeon)."]}